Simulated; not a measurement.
{"series": "Core levels after a step on hydroxylated wurtzite ZnO(10-10), with 3.0 terminal OH, 3.0 bridging OH and 3.0 H₂O per nm²: HfL₄ binds at O–H and loses L as HL", "what_changes": "the ligand L", "about": "These values are gathered from the members' own records, and the series may have further members that aren't given here. A pair of members is compared in the methods that have both. The methods disagree on it if two put it in opposite orders, each by more than any stated margin, and it's otherwise too close to tell if one is within that margin. Signs are counted likewise. A percentage is null where the mean size is within the margin. Agreement between methods doesn't show that they're right.", "quantities": [{"quantity": "Hf 4f7/2 binding energy from the clean face's vacuum level, in eV", "methods_and_checks": ["Plane-wave PAW DFT in VASP 6.6.1, as the difference of total energies with and without a core hole, corrected on a surface for the hole's periodic images. Each functional takes the same structure, which r²SCAN+rVV10 in our DFT code relaxed, mostly from a learned potential's proposal. Each element's binding energies are tied to one measured line, so the functionals' agreement on their size shows little, and it's their changes between members that test them. The runs have a frozen core, and on our test molecules r²SCAN's 2p shifts of Al, Si, P and S were on average 6 to 7% larger than all-electron PySCF's, by up to 0.6 eV, and some metals' were off by as large a share or more. A small shift whose initial- and final-state parts nearly cancel can be off by a larger one. A member with unlike atoms of an element gives the sort that its note names. Unless the quantity names an element, that atom can be of another element from one member to the next, as the one that binds comes first. Outside metals each face has its own zero, its vacuum level, so a change of binding energy between faces includes that of their potentials, and spectra wouldn't show it as it stands. Members can differ in their site and coverage, and their own records have the known errors."], "members": [{"member": "NEtMe", "note": "4f7/2 of Hf in C9H24HfN3, bonded to 3 N, and to 2 O of the surface; its sort is unchecked against measurements", "r²SCAN": 19.89, "HSE06": 19.94, "PBEsol": 19.54}, {"member": "NMe₂", "note": "4f7/2 of Hf in C6H18HfN3, bonded to 3 N, and to 2 O of the surface; its sort is unchecked against measurements", "r²SCAN": 19.91, "HSE06": 19.96, "PBEsol": 19.57}], "agreement": {"margin": 0.1, "all methods": {"on_each_member's_sign": {"agree": 2, "disagree": 0}, "on_each_pair's_order": {"agree": 0, "disagree": 0, "too_close_to_tell": 1}}, "HSE06 against r²SCAN": {"on_each_member's_sign": {"agree": 2, "disagree": 0}, "on_each_pair's_order": {"agree": 0, "disagree": 0, "too_close_to_tell": 1}, "mean_difference": 0.05, "mean_absolute_difference_as_percent_of_the_mean_size": 0.3, "mean_absolute_difference_in_changes_between_members_as_percent_of_their_mean_size": null}, "PBEsol against r²SCAN": {"on_each_member's_sign": {"agree": 2, "disagree": 0}, "on_each_pair's_order": {"agree": 0, "disagree": 0, "too_close_to_tell": 1}, "mean_difference": -0.345, "mean_absolute_difference_as_percent_of_the_mean_size": 1.7, "mean_absolute_difference_in_changes_between_members_as_percent_of_their_mean_size": null}}}, {"quantity": "N 1s binding energy from the clean face's vacuum level, in eV", "methods_and_checks": ["Plane-wave PAW DFT in VASP 6.6.1, as the difference of total energies with and without a core hole, corrected on a surface for the hole's periodic images. Each functional takes the same structure, which r²SCAN+rVV10 in our DFT code relaxed, mostly from a learned potential's proposal. Each element's binding energies are tied to one measured line, so the functionals' agreement on their size shows little, and it's their changes between members that test them. The runs have a frozen core, and on our test molecules r²SCAN's 2p shifts of Al, Si, P and S were on average 6 to 7% larger than all-electron PySCF's, by up to 0.6 eV, and some metals' were off by as large a share or more. A small shift whose initial- and final-state parts nearly cancel can be off by a larger one. A member with unlike atoms of an element gives the sort that its note names. Unless the quantity names an element, that atom can be of another element from one member to the next, as the one that binds comes first. Outside metals each face has its own zero, its vacuum level, so a change of binding energy between faces includes that of their potentials, and spectra wouldn't show it as it stands. Members can differ in their site and coverage, and their own records have the known errors."], "members": [{"member": "NEtMe", "note": "1s of N in C9H24HfN3, bonded to 2 C and Hf; its sort is unchecked against measurements", "r²SCAN": 401.77, "HSE06": 401.85, "PBEsol": 401.9}, {"member": "NMe₂", "note": "1s of N in C6H18HfN3, bonded to 2 C and Hf; its sort is unchecked against measurements", "r²SCAN": 401.92, "HSE06": 402.02, "PBEsol": 402.06}], "agreement": {"margin": 0.1, "all methods": {"on_each_member's_sign": {"agree": 2, "disagree": 0}, "on_each_pair's_order": {"agree": 1, "disagree": 0}}, "HSE06 against r²SCAN": {"on_each_member's_sign": {"agree": 2, "disagree": 0}, "on_each_pair's_order": {"agree": 1, "disagree": 0}, "mean_difference": 0.09, "mean_absolute_difference_as_percent_of_the_mean_size": 0.0, "mean_absolute_difference_in_changes_between_members_as_percent_of_their_mean_size": 13.3}, "PBEsol against r²SCAN": {"on_each_member's_sign": {"agree": 2, "disagree": 0}, "on_each_pair's_order": {"agree": 1, "disagree": 0}, "mean_difference": 0.135, "mean_absolute_difference_as_percent_of_the_mean_size": 0.0, "mean_absolute_difference_in_changes_between_members_as_percent_of_their_mean_size": 6.7}}}, {"quantity": "C 1s binding energy from the clean face's vacuum level, in eV", "methods_and_checks": ["Plane-wave PAW DFT in VASP 6.6.1, as the difference of total energies with and without a core hole, corrected on a surface for the hole's periodic images. Each functional takes the same structure, which r²SCAN+rVV10 in our DFT code relaxed, mostly from a learned potential's proposal. Each element's binding energies are tied to one measured line, so the functionals' agreement on their size shows little, and it's their changes between members that test them. The runs have a frozen core, and on our test molecules r²SCAN's 2p shifts of Al, Si, P and S were on average 6 to 7% larger than all-electron PySCF's, by up to 0.6 eV, and some metals' were off by as large a share or more. A small shift whose initial- and final-state parts nearly cancel can be off by a larger one. A member with unlike atoms of an element gives the sort that its note names. Unless the quantity names an element, that atom can be of another element from one member to the next, as the one that binds comes first. Outside metals each face has its own zero, its vacuum level, so a change of binding energy between faces includes that of their potentials, and spectra wouldn't show it as it stands. Members can differ in their site and coverage, and their own records have the known errors."], "members": [{"member": "NEtMe", "note": "1s of C in C9H24HfN3, bonded to 3 H and N; the mean of 2 at 289.55 and 1 at 290.18 in r²SCAN; its sort is unchecked against measurements", "r²SCAN": 289.76, "HSE06": 289.84, "PBEsol": 289.69}, {"member": "NMe₂", "note": "1s of C in C6H18HfN3, bonded to 3 H and N; its sort is unchecked against measurements", "r²SCAN": 289.9, "HSE06": 289.99, "PBEsol": 289.85}], "agreement": {"margin": 0.1, "all methods": {"on_each_member's_sign": {"agree": 2, "disagree": 0}, "on_each_pair's_order": {"agree": 1, "disagree": 0}}, "HSE06 against r²SCAN": {"on_each_member's_sign": {"agree": 2, "disagree": 0}, "on_each_pair's_order": {"agree": 1, "disagree": 0}, "mean_difference": 0.085, "mean_absolute_difference_as_percent_of_the_mean_size": 0.0, "mean_absolute_difference_in_changes_between_members_as_percent_of_their_mean_size": 7.1}, "PBEsol against r²SCAN": {"on_each_member's_sign": {"agree": 2, "disagree": 0}, "on_each_pair's_order": {"agree": 1, "disagree": 0}, "mean_difference": -0.06, "mean_absolute_difference_as_percent_of_the_mean_size": 0.0, "mean_absolute_difference_in_changes_between_members_as_percent_of_their_mean_size": 14.3}}}, {"quantity": "shift from the substrate's own line, of a surface atom that the species has changed, in eV", "methods_and_checks": ["Plane-wave PAW DFT in VASP 6.6.1, as the difference of total energies with and without a core hole, corrected on a surface for the hole's periodic images. Each functional takes the same structure, which r²SCAN+rVV10 in our DFT code relaxed, mostly from a learned potential's proposal. Each element's binding energies are tied to one measured line, so the functionals' agreement on their size shows little, and it's their changes between members that test them. The runs have a frozen core, and on our test molecules r²SCAN's 2p shifts of Al, Si, P and S were on average 6 to 7% larger than all-electron PySCF's, by up to 0.6 eV, and some metals' were off by as large a share or more. A small shift whose initial- and final-state parts nearly cancel can be off by a larger one. A member with unlike atoms of an element gives the sort that its note names. Unless the quantity names an element, that atom can be of another element from one member to the next, as the one that binds comes first. Outside metals each face has its own zero, its vacuum level, so a change of binding energy between faces includes that of their potentials, and spectra wouldn't show it as it stands. Members can differ in their site and coverage, and their own records have the known errors."], "members": [{"member": "NEtMe", "note": "1s of surface O bonded to H and Zn, and to Hf of the species; the mean of 1 at 0.50 and 1 at 1.51 in r²SCAN; its sort is unchecked against measurements", "r²SCAN": 1.01, "HSE06": 1.04, "PBEsol": 0.89}, {"member": "NMe₂", "note": "1s of surface O bonded to H and Zn, and to Hf of the species; the mean of 1 at 0.55 and 1 at 1.69 in r²SCAN; its sort is unchecked against measurements", "r²SCAN": 1.12, "HSE06": 1.16, "PBEsol": 1.02}], "agreement": {"margin": 0.1, "all methods": {"on_each_member's_sign": {"agree": 2, "disagree": 0}, "on_each_pair's_order": {"agree": 1, "disagree": 0}}, "HSE06 against r²SCAN": {"on_each_member's_sign": {"agree": 2, "disagree": 0}, "on_each_pair's_order": {"agree": 1, "disagree": 0}, "mean_difference": 0.035, "mean_absolute_difference_as_percent_of_the_mean_size": 3.3, "mean_absolute_difference_in_changes_between_members_as_percent_of_their_mean_size": 9.1}, "PBEsol against r²SCAN": {"on_each_member's_sign": {"agree": 2, "disagree": 0}, "on_each_pair's_order": {"agree": 1, "disagree": 0}, "mean_difference": -0.11, "mean_absolute_difference_as_percent_of_the_mean_size": 10.3, "mean_absolute_difference_in_changes_between_members_as_percent_of_their_mean_size": 18.2}}}]}